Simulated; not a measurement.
{"film": "TiSi2", "face": "C54-TiSi₂(131)", "precursor": "Ti(CH3)2Cp2", "co_reactants": ["SiH2Cl2"], "abbreviations": {"CpH": "cyclopentadiene, C5H6", "Cp": "cyclopentadienyl, C5H5"}, "about": "A calculated cycle of thermal atomic layer deposition (ALD), in growth on one face of the film itself, so it says nothing of nucleation on another material. Its values are calculated, and use a measurement only where they say so. The precursor and the process may never have been tried, and volatility wasn't calculated. * marks an adsorbed species, (g) a gas and (s) a solid. Formulas show which atoms are joined, and no multiple bonds.", "caveat": "In rev-vdW-DF2's tests of this slab with Cl, CO and an adatom, a finer k-mesh than the energies' moved an energy of adsorption by up to 0.01 eV (0.8%), a wider cell (where the site was the same) by 0.008 eV (0.5%), and more held layers by 0.01 eV (0.7%), where the percentages are of those energies' mean size. By rev-vdW-DF2's static energies this ending would take up more Si even at the film's Si-poor limit, so a lone fragment here binds to a face that would probably be partly covered. The film is taken to be this form of the crystal, though it may grow in another, or be amorphous.", "series": ["Thermal ALD on C54-TiSi₂(131) with SiH2Cl2, in which the metal's precursor changes", "Thermal ALD on C54-TiSi₂(131) from Ti(CH3)2Cp2, in which the co-reactant changes", "Thermal ALD from Ti(CH3)2Cp2 and SiH2Cl2, in which the film or its face changes"], "conditions": "Ti(CH3)2Cp2 at 10 Pa for 2 s, then SiH2Cl2 at 100 Pa for 10 s, each followed by 5 s in vacuum.", "method": {"slab": "The slab was cut from the crystal at rev-vdW-DF2's lattice (a = 4.805, b = 8.267, c = 8.541 Å), and is 7.5 Å thick, with its lowest 50% of atoms held and Si and Ti outermost. In rev-vdW-DF2 its surface energy is 10% above that of the lowest face that was tried, (111), at chemical potentials midway between those of the film's equilibria with its two neighbouring solids.", "dft": "Plane-wave PAW DFT in our DFT code. Each adsorbed fragment and each step was calculated alone on a slab about 11 to 14 Å wide. Learned potentials proposed poses and paths, and rev-vdW-DF2 gave the structures and the adsorbates' harmonic vibrations. r²SCAN+rVV10, optB88-vdW and RPBE are single points on those. optB88-vdW is close kin to rev-vdW-DF2, so their agreement shows little. RPBE has no dispersion, and can leave a molecule unbound on those structures, which acts as a false barrier to its landing, so its kinetics means little for bulky precursors.", "network": "The steps were listed by rule: the loss of each ligand, the scissions of small fragments, chosen transfers of H and of ligands, and the ways to volatile products. A step outside that list may be faster. A metal complex or silane that any of our cycles doses is taken only in the pose in which it lands, even where a step makes it on the face. Some have a form that is lower by 0.2 to about 2 eV, so such a step can be far too slow. A larger ligand breaks down only by the one or two routes that a rough search with the learned potential PET-MAD found easiest, and takes H in one order. That choice matters: for one Ru precursor, adding other cycles' carbon fragments cut the growth 7 to 600 times, and the precursor's own deposition thousands of times.", "rates": "Harmonic transition-state theory, on the adsorbates' own modes less a saddle's lowest, with those under 50 cm⁻¹ raised to that, and ideal gases with their full entropy. There's no tunnelling, and equivalent paths count once. Diffusion and a molecule's landing in its adsorbed state are assumed to have no barrier. An atom joins or leaves a solid, with no barrier, as a bare adatom. On a flat face a lone one usually lies well above the solid, so the last ligand may leave more easily at a real step or island. A metal atom can also do so with one of the face's O, as at a kink, and in a further run with one halogen. Either can give etching, which may or may not be real. Where DFT's layers of a compound film's own elements, or of Al or Zn, gather into islands, atoms also pass straight between those and the solids, which can speed etching as well as growth, though a step's values are a lone adatom's. Other atoms first have to leave theirs.", "simulation": "Our own mean-field rate equations, with 15 sites a nm² and nothing fitted to measurements, ran from the clean face for up to 100 cycles. Residues can go on building up for thousands, so even a growth that isn't marked as still changing may later fall, or stop. By-products never return, one with a metal, Si or B but no C or H leaves no faster than its vapour pressure in that functional allows (where it isn't also a reactant, and the calculated solids and 100 Pa of O2 can make it up; RPBE's is often many powers of ten above the others', and can give false etching), and the face keeps its structure. In a cycle, residues stay on top and block the face, and a solid that their chemical potentials favour is only noted. The precursor was also run by itself, on the steps that all its cycles on this face share, and once more with its metal's carbides, nitrides, oxides and phosphides free to grow and one atomic layer of the film within reach. Any carbon of its own can also become graphite, with no barrier, in a third such run, and in no other. In those three its own O, and its N except on a nitride, are crowded as its other fragments are. No other solid has a surface of its own, so the model can miss the growth of an oxide that ends a real window. The cycles ended sooner only where they repeated exactly, or were very slow to integrate. Any others are marked as still changing if their deposit varied by over 5% plus 0.005 atoms a nm² in the last 30, unless they swing. A swing's mean can depend on the time steps. The metal and each calculated compound of the film's two elements can grow, with no barrier to nucleation or to mixing, though a bare metal atom reaches a compound only through its pure solid, and one atomic layer of the earlier film can react in each cycle, or in the whole of a reactant's run by itself. Many windows rest on that depth. Si or B that nothing takes up stays adsorbed, so its dose limits itself by assumption. Bare foreign adatoms that are under 1e-20 a site name no solid, unless the face also holds islands of them, or bare carbon chains.", "crowding": "A fragment's binding weakens as in DFT's layers of it, or of one with the same two or more atoms other than H, and steeply beyond the densest, which a small cell can make too sharp for a large ligand. Any other, and NH3, is raised by the layer's spreading pressure times its van der Waals footprint, and if it's volatile by at most its binding. Any attraction in DFT's layers is left out, unless single atoms gather into islands. A gas with a calculated vapour pressure counts as volatile above 1e-4 Pa, a sharp switch that can itself start or stop the growth. Only this cycle's own layers lend their curves, so another cycle on this face may crowd the same fragment differently. A molecule that may lie on top of the layer takes almost no room, so one that evaporates slowly can pile up past a layer. A metal complex's saddle is raised as its reactants are, and any other by the mean of its two sides. There are no hydrogen bonds between unlike species, so NH3 and H2O are hindered too much. In 5678 of our rev-vdW-DF2 calculations of a fragment or a saddle in a layer of another, made after this rule was chosen, the mean rise was 0.52 eV, and 0.80 eV by this rule, whose mean error was 0.50 eV (77% of the rises' mean size). 40% of those layers were of O, CO, Cl or F, and 75% on pure metals. A full layer can jam, since a step's products need their whole size in it, which can give a false lack of growth. Growth can be very sensitive to those sizes: making one residue 7% smaller cut one cycle's a hundredfold, and giving fragments that differ only in H their own sizes, in place of one, moved some onsets by over 200 K, in several functionals alike. The model also assumes that H crowds only H, that bare metal atoms crowd only each other, that a co-reactant's own O, N, halogen, Si, B, Al or Zn species crowd only each other (but for O beside a halide or oxide precursor), and that all the rest crowd each other. In DFT's layers those groups do crowd each other. The assumption stands in for a real layer's defects and for reactions on top of it, so the groups' amounts can add up to more than a real face holds. One further run has a single group. Where a layer was calculated in two cells, and its lone fragment binds more strongly in the wider one than in the narrower, that gain is left out, as is any smaller repulsion."}, "checks_against_measurements": ["This model missed our pass mark against published processes (70% of each outcome right, and temperatures within 50 K, better than guessing their median and 75% in order). So did an earlier version, whose cases guided its changes. It ran at its own doses, on flat faces, and is fitted to no case, but wasn't built blind to any. Growth counted, self-limited or not, at any temperature that the paper tried, unless one foreign solid stayed favoured. The figures are rev-vdW-DF2's. Its new cases are too few for a pass. Of 6 processes that grew the metal, it grew it in 3, but all of those are just old cases with one more dose. In 6 that grew an oxide or a nitride, it grew no metal, but nothing else either. For 7 precursors, its temperatures of decomposition were a mean 219 K from the published ones (42% of the absolute temperature; +162 K with its sign), or 120 K (23%; +40 K) if their carbon can become graphite, against 85 K for guessing their median. Many of the published ones are only upper bounds, and one is disputed. On the old cases, which are no test of the changes, it grew the metal in 19 of the 24 that did (RPBE in 4, and rev-vdW-DF2 in 2 if every adsorbate crowds every other), and wrongly in 3 of the 11 that didn't. It was off by 78 K (16%; +58 K) in 18 lowest reported temperatures of growth, against 47 K for guessing, and by 267 K (50%; +255 K) in 8 of decomposition, or 126 K (24%; +37 K) with graphite, against 86 K. Temperatures outside 50 to 650 °C count as those ends, and without graphite 9 of the 15 precursors didn't decompose below 650 °C. Most of the processes that grew the metal burn the ligands of Ru, Rh or Ir, and none confirms the model's growth from a chloride, or of a silicide or an aluminide.", "The model also missed our pass mark on published processes for Co, Cu, Ni, Pt, W and four nitrides, with no silicide or aluminide among them. They were listed beforehand, but the model was then changed after runs on closely related cycles, and a few weren't calculated. In rev-vdW-DF2 it grew the metal in 13 of 15 that did (7 if every adsorbate crowds every other, and 4 in RPBE), though two of those were only a Cu precursor's own decomposition. The count stayed at 13 until more of nitrogen's steps were added, which made it 14, but that came after these results had been seen, so the gain is no test. It grew the metal in just 2 of 12 more that had been set aside as poorer tests. It grew a conducting nitride in 2 of 10 that did, and only from 450 °C. Of 28 that gave an oxide, another nitride or nothing, it wrongly grew the conductor in 11 (4 with that crowding), and nothing in 14. With O₂ or O₃ as the only co-reactant, all 12 processes of Co, Cu, Ni and W really gave oxides, but it gave the metal in 7. It was off by a mean 122 K (23% of the absolute temperature; +89 K with its sign) in 11 lowest reported temperatures of growth, most of all on the nitrides, against 79 K for guessing their median. In 11 temperatures of decomposition, many only bounds and none on Cu or Ni, it was off by 264 K (51%; +264 K), or 135 K (26%; +84 K) with graphite, against 66 K. Those figures count as 650 °C the 2 that didn't grow below that, and the 7 that didn't decompose (1 with graphite).", "Against the tabulated enthalpies of 26 whole reactions of 12 precursors (halides, carbonyls and RuO₄), for each molecule of precursor, the mean absolute error was 1.57 eV (47% of the mean size) in rev-vdW-DF2, 1.59 (47%) in r²SCAN+rVV10, 1.94 (57%) in optB88-vdW and 1.76 (52%) in RPBE. Every one was too far uphill in every method, so the methods' spread doesn't show this error. VASP repeated three of them in all but RPBE, and was a further 0.05 to 0.36 eV uphill (2% to 13% of the error). In rev-vdW-DF2, 93 differences between them of over 0.3 eV (5.1 on average) were 15% off, and 95% had the right sign. So rev-vdW-DF2 missed our pass mark (0.5 eV and 15%). For 3 that burn two precursors' ligands, the mean absolute error was 5.53 eV (8.9% of the mean size) in rev-vdW-DF2, 4.46 (7.1%) in r²SCAN+rVV10, 5.67 (9.1%) in optB88-vdW and 4.88 (7.8%) in RPBE. So rev-vdW-DF2 missed our pass mark (the same).", "Against 15 barriers of small molecules on Ru, Rh, Ir and NiAl, derived from measurements (three are those of functionals that match molecular beams, one of them RPBE), the mean absolute error was 0.41 eV (46% of the mean size) in rev-vdW-DF2, 0.50 (55%) in r²SCAN+rVV10, 0.35 (39%) in optB88-vdW and 0.16 (18%) in RPBE. On average rev-vdW-DF2 put the 7 from the gas 0.56 eV (77%) too low, the 5 splittings on the surface 0.29 eV (31%) too low and the 3 recombinations 0.28 eV (22%) too high. In rev-vdW-DF2, 29 differences between them of over 0.2 eV (0.87 on average) were 58% off, and 86% had the right sign. So rev-vdW-DF2 missed our pass mark (0.2 eV and 25%, with differences under 50% off and 85% right in sign). RPBE met it. Trends between faces are barely tested. No measured case had a halogen, a precursor or a large ligand, or was on Mo or a silicide.", "Against 9 binding energies of H, O and small molecules on Ru, Rh and Ir, derived from measurements, the mean absolute error was 0.33 eV (29% of the mean size) in rev-vdW-DF2, 0.49 (43%) in r²SCAN+rVV10, 0.33 (29%) in optB88-vdW and 0.29 (25%) in RPBE. In rev-vdW-DF2, all of them were too strong. RPBE's error is mostly that of NH₃ and two alkanes, which it binds too weakly or not at all. In rev-vdW-DF2, 7 differences between them of over 0.2 eV (0.61 on average) were 25% off, and 100% had the right sign. So rev-vdW-DF2 missed our pass mark (0.2 eV and 25%, with differences under 50% off and 85% right in sign). Trends between faces are barely tested. No measured case had a halogen, a precursor or a large ligand, or was on Mo or a compound."], "this_network": {"fragments": 96, "steps": {"with a saddle": 129, "with no saddle on their lowest proposed path": 3, "with an estimated top": 6, "dropped, since a fragment of theirs falls apart by itself": 2, "left out for want of a value": 1}, "layers": 14, "left_out": ["SiCl* + H* → HCl* + Si*"]}, "how_steps_are_given": "Each functional's list is the reaction energy and the barrier (electronic, in eV), and log10 of the rate constant per second at 200, 300 and 400 °C. All are for the bare face, and count from reactants that lie apart, so crowding changes them. A rate is the constant times each reactant's coverage, and a landing's is for one site at its dose's pressure. The bonds and the prefactor are rev-vdW-DF2's, and the prefactor goes with the electronic barrier at 300 °C. The lists of fastest steps rank only scissions, chosen transfers and desorption, and not additions or most other reverse steps, which may be faster.", "cycle": {"simulation": "rev-vdW-DF2's at 400 °C", "outcome": "no growth of TiSi2, with solid SiC favoured", "route": "A closed route for one unit of film, which doesn't run at any useful rate. It's pieced together from the commonest steps in any of that simulation's cycles, with a preference for taking up a co-reactant and for ordinary by-products.", "net": {"reaction": "Ti(CH3)2Cp2(g) + 18 SiH2Cl2(g) → TiSi2(s) + 16 SiCl2(g) + 12 CH4(g) + 4 HCl(g)", "electronic energy, and free energy at 200, 300 and 400 °C with each gas at 1 bar, in eV": {"rev-vdW-DF2": [11.91, 3.53, 1.59, -0.31], "r²SCAN+rVV10": [16.54, 8.16, 6.22, 4.32], "optB88-vdW": [12.62, 4.24, 2.3, 0.4], "RPBE": [9.42, 1.03, -0.9, -2.8]}, "agreement": "The functionals disagree on the sign at 300 °C, where they differ by up to 7.12 eV, or 259% of its mean size.", "by_other_methods": {"about": "Enthalpy at 298 K, partly from measurement. The gases and the solid's free atoms are in each method, in Gaussians, with rev-vdW-DF2's vibrations. The atoms condense by their elements' measured enthalpies of sublimation (CRC Handbook, 2000), and a compound forms from its elements in rev-vdW-DF2. It has no spin–orbit coupling, whose lowering of a heavy atom would put deposition further downhill. No rate or simulation uses it. Against the tabulated enthalpies of 12 reductions of gaseous halides and oxides by H₂, the mean absolute error was 0.46 eV (20% of the mean size) in ωB97M-V, 0.55 (23%) in ωB97M(2) and 0.35 (15%) in CCSD(T). So ωB97M-V missed our pass mark (0.5 eV and 15%). On the 26 reactions by which the slabs' methods were checked, the mean absolute error was 0.72 eV (21% of the mean size) in ωB97M-V, 0.85 (25%) in ωB97M(2) and 0.32 (9.4%) in CCSD(T). On the 3 that burn ligands, the mean absolute error was 1.68 eV (2.7% of the mean size) in ωB97M-V, 1.68 (2.7%) in ωB97M(2) and 0.32 (2.1%) in CCSD(T) (on the 1 that gave a value). No scored case had Rh or Ir.", "enthalpy_at_25_°C_eV": {"CCSD(T)": 15.81, "ωB97M-V": 13.66, "ωB97M(2)": 15.19}}}, "doses": [{"dose": "Ti(CH3)2Cp2", "sum": "Ti(CH3)2Cp2(g) + 32 CCHC* + 2 Si* → TiSi2(s) + 12 CH4(g) + 48 C2*", "steps": [{"step": "Ti(CH3)2Cp2(g) → Ti(CH3)2Cp2*", "rev-vdW-DF2": [-1.87, 0.0, 3.7, 3.7, 3.7], "r²SCAN+rVV10": [-1.99, 0.0, 3.7, 3.7, 3.7], "optB88-vdW": [-1.94, 0.0, 3.7, 3.7, 3.7], "RPBE": [-0.45, 0.0, 3.0, 2.3, 1.9]}, {"step": "Ti(CH3)2Cp2* → Ti(CH3)Cp2* + CH3*", "rev-vdW-DF2": [-1.23, 0.45, 9.3, 10.1, 10.6], "r²SCAN+rVV10": [-1.17, 0.33, 10.6, 11.2, 11.6], "optB88-vdW": [-1.11, 0.39, 10.0, 10.7, 11.1], "RPBE": [-0.49, 0.11, 13.0, 13.1, 13.1], "bonds_at_the_saddle": "Ti–C 3.60 Å", "log10_prefactor": 14.1}, {"step": "Ti(CH3)Cp2* → Ti(CH3)(Cp)* + (Cp)*", "rev-vdW-DF2": [-1.5, 0.17, 11.1, 11.5, 11.7], "r²SCAN+rVV10": [-1.54, 0.14, 11.5, 11.7, 11.9], "optB88-vdW": [-1.46, 0.15, 11.3, 11.6, 11.8], "RPBE": [-1.6, 0.08, 12.0, 12.2, 12.3], "bonds_at_the_saddle": "Ti–C 2.86 Å", "log10_prefactor": 12.9}, {"step": "Ti(CH3)(Cp)* → Ti(Cp)* + CH3*", "rev-vdW-DF2": [0.67, 1.04, 2.2, 4.1, 5.5], "r²SCAN+rVV10": [0.58, 1.16, 1.0, 3.1, 4.6], "optB88-vdW": [0.65, 1.04, 2.2, 4.1, 5.4], "RPBE": [0.54, 1.05, 2.1, 4.1, 5.4], "bonds_at_the_saddle": "Ti–C 3.96 Å", "log10_prefactor": 13.3}, {"step": "Ti(Cp)* → Ti(cyclo[CCHCHCHCH])* + H*", "rev-vdW-DF2": [0.33, 0.92, 4.3, 5.8, 6.8], "r²SCAN+rVV10": [1.05, 2.9, 4.7, 5.9], "optB88-vdW": [0.41, 0.97, 3.8, 5.4, 6.5], "RPBE": [0.66, 1.04, 3.1, 4.8, 6.0], "bonds_at_the_saddle": "C–H 1.71 Å", "log10_prefactor": 13.9}, {"step": "Ti(cyclo[CCHCHCHCH])* → Ti* + cyclo[CCHCHCHCH]*", "note": "Its top is the highest of several saddles.", "rev-vdW-DF2": [0.44, 1.86, -6.2, -2.8, -0.4], "r²SCAN+rVV10": [0.49, 1.84, -6.0, -2.6, -0.2], "optB88-vdW": [0.42, 1.77, -5.2, -2.0, 0.3], "RPBE": [0.55, 1.83, -5.9, -2.5, -0.1], "bonds_at_the_saddle": "Ti–C 3.77 Å", "log10_prefactor": 13.6}, {"step": "Ti* → Ti(s)", "reaction_energy_eV": {"rev-vdW-DF2": -0.28, "r²SCAN+rVV10": -0.21, "optB88-vdW": -0.27, "RPBE": -0.27}}, {"step": "1/2 Ti(s) + Si* → 1/2 TiSi2(s)", "times": "2", "reaction_energy_eV": {"rev-vdW-DF2": -0.21, "r²SCAN+rVV10": -0.22, "optB88-vdW": -0.13, "RPBE": -0.18}}, {"step": "Ti(Cp)* + (Cp)* → TiCp2*", "rev-vdW-DF2": [0.14, 0.88, 2.7, 4.3, 5.4], "r²SCAN+rVV10": [0.23, 1.07, 0.6, 2.6, 4.0], "optB88-vdW": [0.17, 0.86, 2.8, 4.5, 5.6], "RPBE": [0.41, 1.01, 1.3, 3.2, 4.5], "bonds_at_the_saddle": "Ti–C 3.44 Å", "log10_prefactor": 12.1}, {"step": "TiCp2* → Ti(cyclo[CCHCHCHCH])(Cp)* + H*", "rev-vdW-DF2": [0.03, 0.88, 4.8, 6.2, 7.2], "r²SCAN+rVV10": [0.04, 0.93, 4.3, 5.8, 6.8], "optB88-vdW": [0.02, 0.93, 4.3, 5.8, 6.8], "RPBE": [0.04, 0.94, 4.1, 5.6, 6.7], "bonds_at_the_saddle": "C–H 1.61 Å", "log10_prefactor": 13.9}, {"step": "Ti(cyclo[CCHCHCHCH])(Cp)* → Ti(Cp)* + cyclo[CCHCHCHCH]*", "rev-vdW-DF2": [-0.05, 0.58, 6.6, 7.7, 8.5], "r²SCAN+rVV10": [-0.15, 0.6, 6.4, 7.5, 8.3], "optB88-vdW": [-0.04, 0.63, 6.1, 7.3, 8.1], "RPBE": [-0.14, 0.48, 7.7, 8.6, 9.2], "bonds_at_the_saddle": "Ti–C 3.05 Å", "log10_prefactor": 12.8}, {"step": "cyclo[CCHCHCHCH]* → cyclo[CCCHCHCH]* + H*", "times": "2", "rev-vdW-DF2": [0.05, 0.95, 4.8, 6.3, 7.3], "r²SCAN+rVV10": [0.01, 0.94, 4.9, 6.4, 7.4], "optB88-vdW": [0.09, 1.03, 3.9, 5.5, 6.7], "RPBE": [0.23, 1.13, 2.9, 4.7, 6.0], "bonds_at_the_saddle": "C–H 1.44 Å", "log10_prefactor": 14.6}, {"step": "cyclo[CCCHCHCH]* → CCHCHCHC*", "times": "2", "rev-vdW-DF2": [0.48, 1.59, -2.8, 0.1, 2.1], "r²SCAN+rVV10": [0.45, 1.65, -3.4, -0.4, 1.7], "optB88-vdW": [0.42, 1.56, -2.5, 0.3, 2.3], "RPBE": [0.53, 1.6, -2.9, 0.0, 2.0], "bonds_at_the_saddle": "C–C 2.03 Å", "log10_prefactor": 14.1}, {"step": "CCHCHCHC* → CHCHCHC* + C*", "times": "2", "rev-vdW-DF2": [0.32, 1.74, -4.6, -1.5, 0.7], "r²SCAN+rVV10": [0.25, 1.85, -5.8, -2.4, -0.1], "optB88-vdW": [0.25, 1.71, -4.2, -1.2, 1.0], "RPBE": [0.42, 1.89, -6.2, -2.8, -0.4], "bonds_at_the_saddle": "C–C 2.35 Å", "log10_prefactor": 13.8}, {"step": "CHCHCHC* → CCHCHC* + H*", "times": "2", "rev-vdW-DF2": [0.52, 1.0, 3.7, 5.4, 6.6], "r²SCAN+rVV10": [0.62, 1.13, 2.3, 4.2, 5.5], "optB88-vdW": [0.52, 1.06, 3.1, 4.9, 6.1], "RPBE": [0.6, 1.09, 2.7, 4.5, 5.8], "bonds_at_the_saddle": "C–H 1.61 Å", "log10_prefactor": 14.2}, {"step": "CCHCHC* → CHCHC* + C*", "times": "2", "rev-vdW-DF2": [0.52, 1.6, -3.3, -0.4, 1.6], "r²SCAN+rVV10": [0.39, 1.67, -4.0, -1.0, 1.1], "optB88-vdW": [0.39, 1.52, -2.5, 0.2, 2.2], "RPBE": [0.56, 1.71, -4.5, -1.4, 0.8], "bonds_at_the_saddle": "C–C 2.43 Å", "log10_prefactor": 13.6}, {"step": "CHCHC* → CCHC* + H*", "times": "2", "rev-vdW-DF2": [0.26, 0.92, 4.6, 6.1, 7.2], "r²SCAN+rVV10": [0.33, 1.04, 3.4, 5.1, 6.3], "optB88-vdW": [0.27, 0.98, 4.0, 5.6, 6.7], "RPBE": [0.34, 1.03, 3.5, 5.2, 6.4], "bonds_at_the_saddle": "C–H 1.66 Å", "log10_prefactor": 14.2}, {"step": "CCHC* → CHC* + C*", "times": "34", "rev-vdW-DF2": [0.67, 1.49, -1.9, 0.9, 2.8], "r²SCAN+rVV10": [0.6, 1.52, -2.1, 0.6, 2.6], "optB88-vdW": [0.59, 1.47, -1.6, 1.1, 2.9], "RPBE": [0.82, 1.59, -2.9, 0.0, 2.1], "bonds_at_the_saddle": "C–C 2.12 Å", "log10_prefactor": 14.0}, {"step": "CHC* → C2* + H*", "times": "34", "rev-vdW-DF2": [0.15, 0.93, 4.2, 5.8, 6.9], "r²SCAN+rVV10": [0.16, 0.99, 3.6, 5.3, 6.5], "optB88-vdW": [0.17, 0.98, 3.7, 5.3, 6.5], "RPBE": [0.21, 1.0, 3.5, 5.2, 6.4], "bonds_at_the_saddle": "C–H 1.62 Å", "log10_prefactor": 14.0}, {"step": "C* + H* → CH*", "times": "10", "rev-vdW-DF2": [-0.74, 0.79, 4.6, 6.1, 7.1], "r²SCAN+rVV10": [-0.84, 0.88, 3.7, 5.3, 6.4], "optB88-vdW": [-0.7, 0.91, 3.4, 5.0, 6.2], "RPBE": [-0.85, 0.72, 5.5, 6.8, 7.7], "bonds_at_the_saddle": "C–H 1.71 Å", "log10_prefactor": 13.1}, {"step": "CH* + H* → CH2*", "times": "10", "rev-vdW-DF2": [-0.16, 0.63, 6.7, 7.8, 8.7], "r²SCAN+rVV10": [-0.13, 0.75, 5.5, 6.8, 7.8], "optB88-vdW": [-0.1, 0.73, 5.7, 7.0, 8.0], "RPBE": [-0.25, 0.57, 7.4, 8.4, 9.2], "bonds_at_the_saddle": "C–H 1.66 Å", "log10_prefactor": 13.4}, {"step": "CH2* + H* → CH3*", "times": "10", "rev-vdW-DF2": [-0.02, 0.78, 4.4, 5.9, 6.9], "r²SCAN+rVV10": [-0.04, 0.8, 4.1, 5.7, 6.7], "optB88-vdW": [-0.06, 0.77, 4.5, 5.9, 7.0], "RPBE": [-0.19, 0.7, 5.2, 6.6, 7.5], "bonds_at_the_saddle": "C–H 1.67 Å", "log10_prefactor": 12.7}, {"step": "CH3* + H* → CH4*", "times": "12", "rev-vdW-DF2": [-0.33, 0.63, 7.4, 8.5, 9.3], "r²SCAN+rVV10": [-0.35, 0.66, 7.1, 8.3, 9.1], "optB88-vdW": [-0.35, 0.63, 7.4, 8.5, 9.4], "RPBE": [0.54, 8.4, 9.3, 10.0], "bonds_at_the_saddle": "C–H 1.75 Å", "log10_prefactor": 14.1}, {"step": "CH4* → CH4(g)", "times": "12", "rev-vdW-DF2": [0.44, 0.44, 9.9, 10.6, 11.0], "r²SCAN+rVV10": [9.2, 10.0, 10.5], "optB88-vdW": [0.46, 0.46, 9.8, 10.4, 10.9], "RPBE": [0.04, 0.04, 13.0, 13.1, 13.1], "log10_prefactor": 14.5}, {"step": "2 C* → C2*", "times": "14", "rev-vdW-DF2": [-0.7, 0.98, 2.5, 4.3, 5.5], "r²SCAN+rVV10": [-0.61, 1.2, 0.1, 2.3, 3.9], "optB88-vdW": [-0.44, 1.04, 1.8, 3.7, 5.0], "RPBE": [-0.84, 0.9, 3.3, 5.0, 6.1], "bonds_at_the_saddle": "C–C 2.20 Å", "log10_prefactor": 12.9}]}, {"dose": "SiH2Cl2", "sum": "18 SiH2Cl2(g) + 48 C2* → 16 SiCl2(g) + 32 CCHC* + 4 HCl(g) + 2 Si*", "steps": [{"step": "SiH2Cl2(g) → SiH2Cl2*", "times": "18", "rev-vdW-DF2": [-1.65, 0.0, 4.9, 4.9, 4.8], "r²SCAN+rVV10": [-1.66, 0.0, 4.9, 4.9, 4.8], "optB88-vdW": [-1.58, 0.0, 4.9, 4.9, 4.8], "RPBE": [-0.65, 0.0, 4.9, 4.9, 4.8]}, {"step": "SiH2Cl2* → SiHCl2* + H*", "times": "18", "rev-vdW-DF2": [-0.55, 0.0, 12.5, 12.4, 12.4], "r²SCAN+rVV10": [-0.48, 0.0, 12.5, 12.5, 12.5], "optB88-vdW": [-0.56, 0.0, 12.4, 12.4, 12.4], "RPBE": [-0.4, 0.0, 12.5, 12.5, 12.4], "bonds_at_the_saddle": "Si–H 1.81 Å", "log10_prefactor": 12.4}, {"step": "SiHCl2* → SiHCl* + Cl*", "times": "2", "note": "Its lowest proposed path had no saddle. Any further barrier is the height of a pose on that path over the lowest one.", "rev-vdW-DF2": [-0.87, 0.0, 12.9, 12.7, 12.6], "r²SCAN+rVV10": [-1.06, 0.0, 13.0, 13.1, 13.1], "optB88-vdW": [-0.85, 0.0, 12.4, 12.4, 12.3], "RPBE": [-0.94, 0.0, 13.0, 13.1, 13.1], "log10_prefactor": 12.7}, {"step": "SiHCl2* → SiCl2* + H*", "times": "16", "rev-vdW-DF2": [-0.32, 0.69, 6.6, 7.8, 8.6], "r²SCAN+rVV10": [-0.48, 0.72, 6.3, 7.6, 8.4], "optB88-vdW": [-0.25, 0.75, 6.0, 7.3, 8.2], "RPBE": [-0.33, 0.57, 7.9, 8.9, 9.6], "bonds_at_the_saddle": "Si–H 2.21 Å", "log10_prefactor": 13.9}, {"step": "SiCl2* → SiCl2(g)", "times": "16", "rev-vdW-DF2": [3.43, 3.43, -18.3, -12.2, -7.9], "r²SCAN+rVV10": [3.86, 3.86, -23.0, -16.0, -11.1], "optB88-vdW": [3.34, 3.34, -17.4, -11.4, -7.2], "RPBE": [2.53, 2.53, -8.8, -4.3, -1.1], "log10_prefactor": 18.0}, {"step": "SiHCl* → SiCl* + H*", "times": "2", "note": "In DFT further bonds parted beyond its top.", "rev-vdW-DF2": [0.33, 0.37, 9.5, 10.2, 10.6], "r²SCAN+rVV10": [0.37, 0.49, 8.3, 9.2, 9.8], "optB88-vdW": [0.33, 0.38, 9.4, 10.1, 10.5], "RPBE": [0.2, 0.4, 9.2, 9.9, 10.4], "bonds_at_the_saddle": "Si–H 2.22 Å", "log10_prefactor": 13.4}, {"step": "SiCl* → Cl* + Si*", "times": "2", "rev-vdW-DF2": [-1.02, 0.01, 12.1, 12.1, 12.1], "r²SCAN+rVV10": [-0.97, 0.02, 12.0, 12.0, 12.0], "optB88-vdW": [-1.07, 0.01, 12.1, 12.1, 12.1], "RPBE": [-0.91, 0.02, 12.0, 12.0, 12.1], "bonds_at_the_saddle": "Si–Cl 2.11 Å", "log10_prefactor": 12.2}, {"step": "C2* + H* → CHC*", "times": "32", "rev-vdW-DF2": [-0.15, 0.78, 5.1, 6.6, 7.6], "r²SCAN+rVV10": [-0.16, 0.83, 4.6, 6.1, 7.2], "optB88-vdW": [-0.17, 0.81, 4.7, 6.2, 7.3], "RPBE": [-0.21, 0.79, 5.0, 6.5, 7.5], "bonds_at_the_saddle": "C–H 1.62 Å", "log10_prefactor": 13.4}, {"step": "C2* → 2 C*", "times": "16", "rev-vdW-DF2": [0.7, 1.68, -4.4, -1.4, 0.8], "r²SCAN+rVV10": [0.61, 1.81, -5.9, -2.6, -0.2], "optB88-vdW": [0.44, 1.49, -2.4, 0.3, 2.2], "RPBE": [0.84, 1.74, -5.1, -1.9, 0.4], "bonds_at_the_saddle": "C–C 2.20 Å", "log10_prefactor": 13.4}, {"step": "CHC* + C* → CCHC*", "times": "32", "rev-vdW-DF2": [-0.67, 0.82, 3.7, 5.3, 6.4], "r²SCAN+rVV10": [-0.6, 0.92, 2.6, 4.4, 5.6], "optB88-vdW": [-0.59, 0.88, 3.1, 4.8, 6.0], "RPBE": [-0.82, 0.77, 4.3, 5.7, 6.8], "bonds_at_the_saddle": "C–C 2.12 Å", "log10_prefactor": 12.5}, {"step": "Cl* + H* → HCl(g)", "times": "4", "note": "No minimum was found for HCl*, whose pieces stand for it.", "rev-vdW-DF2": [2.25, 2.25, -8.7, -4.5, -1.7], "r²SCAN+rVV10": [2.33, 2.33, -9.5, -5.2, -2.3], "optB88-vdW": [2.33, 2.33, -9.5, -5.2, -2.2], "RPBE": [1.76, 1.76, -3.4, -0.2, 2.0], "log10_prefactor": 15.3}]}]}, "competing_reactions": {"fastest_steps_of_each_reactant_and_ligand": {"Ti(CH3)2Cp2*": [{"step": "Ti(CH3)2Cp2* → Ti(CH3)Cp2* + CH3*", "values": "as above"}, {"step": "Ti(CH3)2Cp2* + H* → Ti(CH3)2(Cp)* + CpH*", "note": "Its top isn't a converged saddle, but is held where a learned potential's was.", "rev-vdW-DF2": [-1.42, 6.8, 7.7, 8.3], "r²SCAN+rVV10": [-1.38, 0.47, 7.1, 8.0, 8.6], "optB88-vdW": [-1.24, 6.7, 7.6, 8.3], "RPBE": [-0.69, 6.7, 7.6, 8.3], "log10_prefactor": 12.1}, {"step": "Ti(CH3)2Cp2* → Ti(CH2)(CH3)Cp2* + H*", "rev-vdW-DF2": [-0.13, 0.77, 5.5, 6.7, 7.5], "r²SCAN+rVV10": [0.02, 0.83, 4.9, 6.2, 7.1], "optB88-vdW": [0.08, 0.81, 5.1, 6.4, 7.3], "RPBE": [1.11, 1.11, 1.7, 3.3, 4.5], "bonds_at_the_saddle": "C–H 1.80 Å", "log10_prefactor": 13.5}, {"step": "Ti(CH3)2Cp2* → Ti(CH3)2Cp2(g)", "rev-vdW-DF2": [1.87, 1.87, -1.4, 2.0, 4.3], "r²SCAN+rVV10": [1.99, 1.99, -2.7, 0.9, 3.4], "optB88-vdW": [1.94, 1.94, -2.2, 1.3, 3.7], "RPBE": [0.45, 0.45, 13.0, 13.1, 13.1], "log10_prefactor": 18.4}], "SiH2Cl2*": [{"step": "SiH2Cl2* → SiHCl2* + H*", "values": "as above"}, {"step": "SiH2Cl2* → SiH2Cl* + Cl*", "rev-vdW-DF2": [-1.15, 0.36, 8.8, 9.5, 10.0], "r²SCAN+rVV10": [-1.28, 0.44, 7.9, 8.8, 9.4], "optB88-vdW": [-1.16, 0.31, 9.3, 9.9, 10.3], "RPBE": [-1.25, 0.31, 9.3, 9.9, 10.3], "bonds_at_the_saddle": "Si–Cl 3.73 Å", "log10_prefactor": 12.6}, {"step": "SiH2Cl2* → SiH2Cl2(g)", "rev-vdW-DF2": [1.65, 1.65, -0.8, 2.1, 4.2], "r²SCAN+rVV10": [1.66, 1.66, -1.0, 2.0, 4.1], "optB88-vdW": [1.58, 1.58, -0.2, 2.7, 4.7], "RPBE": [0.65, 0.65, 9.7, 10.9, 11.6], "log10_prefactor": 16.6}], "CH3*": [{"step": "CH3* → CH2* + H*", "rev-vdW-DF2": [0.02, 0.8, 5.5, 6.7, 7.6], "r²SCAN+rVV10": [0.04, 0.84, 5.0, 6.3, 7.3], "optB88-vdW": [0.06, 0.83, 5.1, 6.4, 7.4], "RPBE": [0.19, 0.89, 4.5, 5.9, 6.9], "bonds_at_the_saddle": "C–H 1.67 Å", "log10_prefactor": 13.7}, {"step": "CH3* → CH3(g)", "rev-vdW-DF2": [2.33, 2.33, -7.0, -2.9, -0.1], "r²SCAN+rVV10": [2.25, 2.25, -6.2, -2.2, 0.5], "optB88-vdW": [2.3, 2.3, -6.7, -2.7, 0.2], "RPBE": [1.8, 1.8, -1.4, 1.7, 3.9], "log10_prefactor": 17.5}], "(Cp)*": [{"step": "(Cp)* → cyclo[CCHCHCHCH]* + H*", "rev-vdW-DF2": [0.13, 1.44, -1.1, 1.3, 2.9], "r²SCAN+rVV10": [0.13, 1.53, -2.1, 0.5, 2.3], "optB88-vdW": [0.15, 1.53, -2.1, 0.5, 2.3], "RPBE": [0.32, 1.64, -3.3, -0.5, 1.4], "bonds_at_the_saddle": "C–H 1.67 Å", "log10_prefactor": 13.9}]}, "the_precursor_alone": {"about": "One dose and purge of the precursor on the clean face at 400 °C, in rev-vdW-DF2's simulation.", "gases_given_off_less_taken_up_per_nm2": {"H2(g)": 7.7, "Ti(CH3)2Cp2(g)": -1.3, "CH4(g)": 0.016}, "left_on_each_nm2": {"Si*": 3.4, "C2*": 3.0, "cyclo[CCCHCHCH]*": 1.3, "CCHC*": 0.52, "CCHCHC*": 0.26, "Ti(cyclo[CCHCHCHCH])*": 0.064}, "one_of_its_routes": "TiSi2(s) + Ti(CH3)2Cp2(g) → 2 TiSi(s) + 2 cyclo[CCCHCHCH]* + 5 H2(g) + C2*", "steps": [{"step": "Ti(CH3)2Cp2(g) → Ti(CH3)2Cp2*", "values": "as above"}, {"step": "Ti(CH3)2Cp2* → Ti(CH3)Cp2* + CH3*", "values": "as above"}, {"step": "Ti(CH3)Cp2* → Ti(CH3)(Cp)* + (Cp)*", "values": "as above"}, {"step": "Ti(CH3)(Cp)* → Ti(Cp)* + CH3*", "values": "as above"}, {"step": "CH3* → CH2* + H*", "times": "2", "values": "as above"}, {"step": "CH2* → CH* + H*", "times": "2", "rev-vdW-DF2": [0.16, 0.8, 5.6, 7.0, 7.9], "r²SCAN+rVV10": [0.13, 0.88, 4.8, 6.2, 7.3], "optB88-vdW": [0.1, 0.83, 5.3, 6.7, 7.6], "RPBE": [0.25, 0.82, 5.4, 6.7, 7.7], "bonds_at_the_saddle": "C–H 1.66 Å", "log10_prefactor": 13.9}, {"step": "CH* → C* + H*", "times": "2", "rev-vdW-DF2": [0.74, 1.53, -1.9, 0.7, 2.6], "r²SCAN+rVV10": [0.84, 1.72, -4.0, -1.0, 1.1], "optB88-vdW": [0.7, 1.61, -2.8, 0.0, 2.0], "RPBE": [0.85, 1.56, -2.3, 0.4, 2.3], "bonds_at_the_saddle": "C–H 1.71 Å", "log10_prefactor": 14.2}, {"step": "2 C* → C2*", "values": "as above"}, {"step": "Ti(Cp)* → Ti(cyclo[CCHCHCHCH])* + H*", "values": "as above"}, {"step": "Ti(cyclo[CCHCHCHCH])* → Ti* + cyclo[CCHCHCHCH]*", "values": "as above"}, {"step": "Ti* → Ti(s)", "values": "as above"}, {"step": "Ti(Cp)* + (Cp)* → TiCp2*", "values": "as above"}, {"step": "TiCp2* → Ti(cyclo[CCHCHCHCH])(Cp)* + H*", "values": "as above"}, {"step": "Ti(cyclo[CCHCHCHCH])(Cp)* → Ti(Cp)* + cyclo[CCHCHCHCH]*", "values": "as above"}, {"step": "cyclo[CCHCHCHCH]* → cyclo[CCCHCHCH]* + H*", "times": "2", "values": "as above"}, {"step": "2 H* → H2*", "times": "5", "rev-vdW-DF2": [0.09, 0.53, 7.7, 8.7, 9.4], "r²SCAN+rVV10": [0.08, 8.0, 8.9, 9.5], "optB88-vdW": [0.07, 0.58, 7.2, 8.2, 9.0], "RPBE": [0.02, 0.5, 8.0, 8.9, 9.6], "bonds_at_the_saddle": "H–H 1.12 Å", "log10_prefactor": 13.3}, {"step": "H2* → H2(g)", "times": "5", "rev-vdW-DF2": [0.39, 0.39, 10.4, 10.9, 11.3], "r²SCAN+rVV10": [0.43, 0.43, 9.9, 10.5, 11.0], "optB88-vdW": [0.38, 0.38, 10.4, 11.0, 11.3], "RPBE": [0.17, 0.17, 12.7, 12.8, 12.9], "log10_prefactor": 14.3}, {"step": "TiSi2(s) → TiSi(s) + Si*", "times": "2", "reaction_energy_eV": {"r²SCAN+rVV10": -0.6, "optB88-vdW": -0.61, "RPBE": -0.53}}, {"step": "1/2 Ti(s) + Si* → 1/2 TiSi2(s)", "times": "2", "values": "as above"}]}, "by_thermodynamics": {"about": "Each reactant's most favourable overall reaction by itself or with the film, whatever its rate, among the calculated solids and this network's gases, by rev-vdW-DF2's free energy at 300 °C.", "Ti(CH3)2Cp2": {"reaction": "11/3 TiSi2(s) + Ti(CH3)2Cp2(g) → 22/3 SiC(s) + 14/3 TiC(s) + 8 H2(g)", "electronic energy, and free energy at 200, 300 and 400 °C with each gas at 1 bar, in eV": {"rev-vdW-DF2": [-6.19, -11.1, -11.76, -12.43], "r²SCAN+rVV10": [-6.89, -11.8, -12.46, -13.13], "optB88-vdW": [-7.34, -12.25, -12.91, -13.58], "RPBE": [-2.27, -7.18, -7.84, -8.51]}, "agreement": "The functionals agree on the sign at 300 °C, where they differ by up to 5.07 eV, or 45% of its mean size."}, "SiH2Cl2": {"reaction": "1/2 TiSi2(s) + SiH2Cl2(g) → 2 Si(s) + 1/2 TiCl4(g) + H2(g)", "electronic energy, and free energy at 200, 300 and 400 °C with each gas at 1 bar, in eV": {"rev-vdW-DF2": [-0.24, -0.46, -0.5, -0.54], "r²SCAN+rVV10": [-0.2, -0.42, -0.46, -0.5], "optB88-vdW": [-0.43, -0.65, -0.69, -0.73], "RPBE": [-0.13, -0.35, -0.39, -0.43]}, "agreement": "The functionals agree on the sign at 300 °C, where they differ by up to 0.30 eV, or 59% of its mean size."}}, "decomposition_in_the_gas": {"method": "Single points in Gaussian bases in our DFT code, on PBE0-D3(BJ) structures, for the single steps that a search with the learned potential OrbMol-v2 found likeliest. Saddles have transition-state theory's rates, and bonds that break without one a ceiling, from rejoining at every collision. The rates are for 10 Pa of the vapour in 100 Pa of N2, and are forward ones alone, so less is lost where the products rejoin. Surfaces, chains and routes of several steps aren't counted, and can be far faster. Against 5 measured rates of silanes' and aluminium alkyls' eliminations at high pressure, the rates were off by a mean factor of 18.1 in ωB97M-V, 19.8 in PBE0-D3(BJ) and 86.0 in r²SCAN-D4. As free-energy barriers, in ωB97M-V, 8 differences between them of over 0.2 eV (0.68 on average) were 29% off, and 100% had the right sign. So ωB97M-V missed our pass mark (tenfold, with differences under 50% off and 85% right in sign). No transition metal's rate was checked, nor the slowing at low pressure. These rates aren't in the simulation.", "Ti(CH3)2Cp2": {"fastest_at_400_°C": "Ti(CH3)2Cp2 → Ti(CH3)Cp2 + CH3", "log10 of a ceiling on the calculated channels' forward rate per second at 200, 300 and 400 °C": {"ωB97M-V": [1.0, 4.1, 6.0], "PBE0-D3(BJ)": [1.0, 4.1, 6.0], "r²SCAN-D4": [0.5, 3.6, 5.8], "ωB97M(2)": [-0.6, 2.1, 4.5], "CCSD(T)": [-0.4, 2.2, 4.4]}}, "SiH2Cl2": {"fastest_at_400_°C": "SiH2Cl2 → SiHCl + HCl", "log10 of the calculated channels' forward rate per second at 200, 300 and 400 °C": {"ωB97M-V": [-18.9, -13.3, -9.4], "PBE0-D3(BJ)": [-17.4, -12.1, -8.4], "r²SCAN-D4": [-18.2, -12.7, -8.9], "ωB97M(2)": [-19.7, -14.0, -10.0], "CCSD(T)": [-19.3, -13.6, -9.7]}}}}, "simulated_growth": {"about": "Simulated every 25 °C. Growth is the metal's atoms a nm² in the last cycle, and counts from 0.15. It's unlimited, as in chemical vapour deposition, if it's over 30 or if a dose of the precursor by itself still deposits over a quarter as much after 200 to 1,900 s of it, on the shared steps, which lack any traps or routes that this cycle's add. That deposit may then still be changing, by tenfold or more. What one reactant deposits otherwise is named at about that share, and etching is a net loss of the metal. Such rates assume an endless supply of gas. Self-limited growth needn't be saturated, since the cycle may clear the residues that stop a reactant by itself. A window is where growth is self-limited, the metal's share of the deposit is within 9 at.% of the film's, the precursor doesn't go on depositing with its residues, and no foreign solid is named. One is named only if it's favoured at the end of every dose (in unlimited growth, of the precursor's), among the elements and the incomplete set of compounds, nearly all binary, that were calculated. The face also has to hold over one atom a nm² of each of its foreign elements, even if only in whole ligands, so a solid may be favoured within a window too. Of several, the one that gains most for each of its atoms is named, though another may be more stable. All four functionals put every checked deposition from a halide, a carbonyl or RuO4 too far uphill, by about half of its enthalpy's mean size, so a lack of growth, or etching, may be false even where they agree.", "doubt": "The precursor's carbon has no sink in the model's main runs, so any that stays shuts the face, and limits the growth by assumption. A lack of deposition by the precursor alone, or a window's upper end, is therefore no sign that it's stable. In the other limit, if its carbon can also become graphite with no barrier, which may be too easy, the precursor alone first goes on depositing at 375 °C in rev-vdW-DF2. Only bare C atoms and chains become graphite, so any other fragments can jam the face, and delay that by over 100 K. Near or below the simulated amounts of Si*, DFT's layers rebuild the face or react, so their saturation is unsure, and a real face may go on reacting.", "rev-vdW-DF2": {"outcomes": {"50 °C": "no growth of TiSi2, with solid C favoured", "75 to 100 °C": "no growth of TiSi2, with solid SiC favoured", "125 to 375 °C": "no growth of TiSi2, with solid C favoured", "400 to 650 °C": "no growth of TiSi2, with solid SiC favoured"}, "°C": [100, 150, 200, 250, 300, 350, 400], "Ti in a cycle": [0, 0, 0, 0, 0, 0, 0], "Si in a cycle": [0, 0, 0, 0, 0, 0, 0], "Ti from the precursor alone, with no sink for its carbon": [0, 0, 0, 0, 0.013, 0, 0], "Ti from the precursor alone, if its residues can form solids, and its carbon graphite, with no barrier": [0, 0, 0, 0, 0.013, 0.057, 0.48], "still_changing_in_the_last_cycle": "300 °C", "C left in broken ligands by its first dose": [12, 19, 20, 18, 18, 17, 16], "at_400_°C_where_the_cycles_give_no_growth": {"left_on_each_nm2": {"Si*": 15, "C2*": 7.7}, "most_limiting_step": "The face is still slowly filling with C, of which the doses remove less than they bring."}}, "r²SCAN+rVV10": {"outcomes": {"50 to 75 °C": "no growth of TiSi2, with solid SiC favoured", "100 to 300 °C": "no growth of TiSi2, with solid C favoured", "325 to 350 °C": "no growth of TiSi2, with solid SiC favoured", "375 to 425 °C": "no growth of TiSi2, with solid C favoured", "450 to 650 °C": "no growth of TiSi2, with solid SiC favoured"}, "°C": [100, 150, 200, 250, 300, 350, 400], "Ti in a cycle": [0, 0, 0, 0, 0, 0, 0], "Si in a cycle": [0.0084, 0, 0, 0.0052, 0, 0, 0], "Ti from the precursor alone, with no sink for its carbon": [0, 0, 0, 0, 0.022, 0, 0], "Ti from the precursor alone, if its residues can form solids, and its carbon graphite, with no barrier": [0, 0, 0, 0, 0.021, 0, 0.16], "still_changing_in_the_last_cycle": "275 to 300 °C", "C left in broken ligands by its first dose": [14, 16, 20, 22, 25, 20, 18], "at_400_°C_where_the_cycles_give_no_growth": {"left_on_each_nm2": {"Si*": 14, "C2*": 6.9, "cyclo[CCCHCHCH]*": 0.44, "CCHCHC*": 0.34}}}, "optB88-vdW": {"outcomes": {"50 to 100 °C": "no growth of TiSi2, with solid SiC favoured", "125 to 250 °C": "no growth of TiSi2, with solid C favoured", "275 to 325 °C": "no growth of TiSi2, with solid SiC favoured", "350 to 400 °C": "no growth of TiSi2, with solid C favoured", "425 to 650 °C": "no growth of TiSi2, with solid SiC favoured"}, "°C": [100, 150, 200, 250, 300, 350, 400], "Ti in a cycle": [0, 0, 0, 0, 0, 0, 0], "Si in a cycle": [0, 0, 0, 0, 0, 0, 0], "Ti from the precursor alone, with no sink for its carbon": [0, 0, 0, 0, 0.017, 0, 0], "Ti from the precursor alone, if its residues can form solids, and its carbon graphite, with no barrier": [0, 0, 0, 0, 0.018, 0.19, 0.94], "C left in broken ligands by its first dose": [14, 19, 20, 21, 20, 19, 18], "at_400_°C_where_the_cycles_give_no_growth": {"left_on_each_nm2": {"Si*": 14, "C2*": 7.9, "CCHCHC*": 0.11, "CCHC*": 0.073}}}, "RPBE": {"outcomes": {"50 to 100 °C": "no growth of TiSi2, with solid SiC favoured", "125 to 150 °C": "no growth of TiSi2, with solid C favoured", "175 to 275 °C": "no growth of TiSi2, with solid SiC favoured", "300 °C": "no growth of TiSi2, with solid C favoured", "325 to 650 °C": "no growth of TiSi2, with solid SiC favoured"}, "°C": [100, 150, 200, 250, 300, 350, 400], "Ti in a cycle": [0, 0, 0, 0, 0, 0, 0], "Si in a cycle": [0, 0, 0, 0, 0, 0, 0], "Ti from the precursor alone, with no sink for its carbon": [0, 0, 0, 0, 0.01, 0, 0], "Ti from the precursor alone, if its residues can form solids, and its carbon graphite, with no barrier": [0, 0, 0, 0, 0.012, 0, 0], "C left in broken ligands by its first dose": [4.7, 9.8, 8.1, 9.2, 9.8, 9.8, 9.1], "at_400_°C_where_the_cycles_give_no_growth": {"left_on_each_nm2": {"Si*": 14, "C2*": 3.4, "cyclo[CCCHCHCH]*": 0.4}}}, "rev-vdW-DF2, if every adsorbate crowds every other": {"50 °C": "no growth of TiSi2", "75 to 100 °C": "no growth of TiSi2, with solid SiC favoured", "125 to 150 °C": "no growth of TiSi2, with solid C favoured", "175 to 300 °C": "no growth of TiSi2, with solid SiC favoured", "325 to 375 °C": "no growth of TiSi2, with solid C favoured", "400 °C": "no growth of TiSi2, with solid SiC favoured", "425 to 650 °C": "no growth of TiSi2"}, "rev-vdW-DF2, if a metal atom can join or leave the film with one halogen, as at a kink": {"50 °C": "no growth of TiSi2, with solid C favoured", "75 to 100 °C": "no growth of TiSi2, with solid SiC favoured", "125 to 375 °C": "no growth of TiSi2, with solid C favoured", "400 to 650 °C": "no growth of TiSi2, with solid SiC favoured"}}, "one_simulated_cycle": {"about": "Cycle 100 of rev-vdW-DF2's simulation at 400 °C, on each nm². Only the largest amounts are given.", "doses": [{"dose": "Ti(CH3)2Cp2", "gases_given_off_less_taken_up": {}, "left_after_its_purge": {"Si*": 15, "C2*": 7.7}, "change_in_solids": {}}, {"dose": "SiH2Cl2", "gases_given_off_less_taken_up": {"SiH2Cl2(g)": -0.013, "SiCl2(g)": 0.012, "H2(g)": 0.0093}, "left_after_its_purge": {"Si*": 15, "C2*": 7.7}, "change_in_solids": {}}]}, "simulated_window_up_to_400_°C": {"rev-vdW-DF2": "none", "r²SCAN+rVV10": "none", "optB88-vdW": "none", "RPBE": "none", "agreement": "No functional has one.", "rev-vdW-DF2, if every adsorbate crowds every other": "none", "rev-vdW-DF2, if the steps whose tops weren't found have no barrier": "none", "rev-vdW-DF2, if a metal atom can join or leave the film with one halogen, as at a kink": "none"}}